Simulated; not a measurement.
{"formula": "AuGaAl", "space_group": "P4_2/mmc", "property": "Mössbauer parameters", "of": {"nucleus": "197Au"}, "method": {"name": "r²SCAN", "program": "dft", "known_error": "Those of linear gold(I) were 11 to 38% too small, and those of square-planar gold(III) up to 1.9 mm/s off, most of all where the measured one is near zero."}, "notes": ["Spin–orbit coupling is left out, which can move the gradients at and beside Au. In our tests it moved some heavy elements' by next to nothing, and Bi's in Bi₂Se₃ by over half.", "The line was fitted to shifts from −1.47 to +2.45 mm/s, so one outside that range may be further off."], "values": {"sites": {"Au": {"isomer_shift_mm_per_s": null, "quadrupole_splitting_mm_per_s": -0.44, "Vzz_1e21_V_per_m2": -3.76, "asymmetry": 0.77, "Vzz_axis": "at right angles to c"}}}, "structure": {"cell": {"a": 4.251, "c": 6.071}, "sites": [["Au", "2c", 0, 0.5, 0], ["Ga", "2e", 0, 0, 0.25], ["Al", "2f", 0.5, 0.5, 0.25]], "relaxed_in": "r²SCAN", "starting_structure": "a calculated one from the Open Quantum Materials Database"}, "ground_state": {"method": "r²SCAN", "program": "dft", "energy_above_hull_meV_per_atom": 16, "magnetic_order": "none"}, "notes_on_the_results": {"notes": ["The parameters are for atoms at rest. Velocities are for the γ ray of 77.3 keV. The splitting has the sign of eQVzz, for the ground level's tabulated quadrupole moment Q of +547 mb (Stone, IAEA, INDC(NDS)-0833, 2021).", "At Au the isomer shift comes out as +5.11 mm/s.", "At Au, a coarser mesh of k-points changes the quadrupole splitting by 0.04 mm/s.", "By Löwdin's projections in the DFT code, Au's d orbitals hold 9.49 electrons, and dxy + dx²−y² − (dxz + dyz)/2 − dz² is −0.01, with z along the axis of Vzz. These counts move charge from anions to cations, so they compare only between sites with like neighbours, and to about 0.03 electron. A positive imbalance makes Vzz more positive, but uneven p orbitals, which aren't counted, often outweigh it.", "The isomer shift is against a source in Pt, from the density at the nucleus by a straight line that is fitted to the measured shifts of 12 sites. It misses those by nearly a fifth of their range, so the shift isn't given as a value.", "The remaining notes are on the crystal's structure and ground state.", "The crystal lies 16 meV per atom above another structure of this formula, one from OQMD in space group P4/nmm."]}, "run_times": {"this_property": ["r²SCAN single point with electric field gradients (6 atoms, 3,528 k-points): 70 s on 4 vCPUs (Intel Xeon).", "r²SCAN single point with electric field gradients on a coarser k-mesh as a check (6 atoms, 1,694 k-points): 14 s on 4 vCPUs (Intel Xeon).", "r²SCAN single point (6 atoms, 810 k-points): 14 s on 4 vCPUs (Intel Xeon).", "Together these used 6.5 vCPU-minutes."]}}